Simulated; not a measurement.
{"formula": "CrPd15Cu4", "space_group": "P4/mmm", "property": "electric field gradients and quadrupole couplings", "method": {"name": "r²SCAN", "program": "our DFT code", "known_error": "In our tests on 74 crystals, none a known magnet or with a U, 83 quadrupole couplings lay typically 10% from the measured ones, but small ones can be far off, and in four salts with nearly degenerate d orbitals Fe's Mössbauer splittings were mostly 1.6 to 3 times too large."}, "notes": ["The gradients are for atoms at rest. Vzz is the tensor's principal value of largest size. A coupling is the size of eQVzz/h, for the isotope's tabulated quadrupole moment Q (Stone, IAEA, INDC(NDS)-0833, 2021). A site's number counts its element's sites in the structure's order.", "The gradients are those of the magnetic state, whose order, uneven filling of the orbitals or slight distortion can give a site a gradient or an asymmetry that the structure's symmetry forbids. Where it makes a site's atoms differ, the largest is given. An NQR line leaves out the hyperfine field of that order, which would split it.", "The remaining notes are on the crystal's structure and ground state.", "r²SCAN puts the magnetic metals Cr, Fe and Co too low in energy beside many of their compounds, so one that has been made can seem unstable, most of all where that element is among its competing phases.", "r²SCAN can give a metal moments that are too large, or that the real one lacks, and can choose the wrong order."], "caution": "Some of these results are doubtful; see the notes after them.", "values": {"sites": {"Cr": {"Vzz_1e21_V_per_m2": null}, "Pd1": {"Vzz_1e21_V_per_m2": -3.89, "asymmetry": 0.0, "isotope": "105Pd", "quadrupole_coupling_size_MHz": 62.1, "highest_NQR_line_MHz": 18.6}, "Pd2": {"Vzz_1e21_V_per_m2": 1.29, "asymmetry": 0.24, "isotope": "105Pd", "quadrupole_coupling_size_MHz": 20.6, "highest_NQR_line_MHz": 6.12}, "Pd3": {"Vzz_1e21_V_per_m2": 0.84, "asymmetry": 0.0, "isotope": "105Pd", "quadrupole_coupling_size_MHz": 13.4, "highest_NQR_line_MHz": 4.03}, "Pd4": {"Vzz_1e21_V_per_m2": 1.39, "asymmetry": 0.0, "isotope": "105Pd", "quadrupole_coupling_size_MHz": 22.3, "highest_NQR_line_MHz": 6.68}, "Pd5": {"Vzz_1e21_V_per_m2": -1.37, "asymmetry": 0.36, "isotope": "105Pd", "quadrupole_coupling_size_MHz": 21.9, "highest_NQR_line_MHz": 6.41}, "Pd6": {"Vzz_1e21_V_per_m2": 1.24, "asymmetry": 0.03, "isotope": "105Pd", "quadrupole_coupling_size_MHz": 19.8, "highest_NQR_line_MHz": 5.94}, "Cu1": {"Vzz_1e21_V_per_m2": 0.1, "asymmetry": 0.0, "Vzz_axis": "along c", "isotope": "63Cu", "quadrupole_coupling_size_MHz": 0.518, "highest_NQR_line_MHz": 0.259}, "Cu2": {"Vzz_1e21_V_per_m2": -0.08, "asymmetry": 0.0, "Vzz_axis": "along c", "isotope": "63Cu", "quadrupole_coupling_size_MHz": 0.414, "highest_NQR_line_MHz": 0.207}}}, "structure": {"cell": {"a": 3.849, "c": 19.23}, "sites": [["Cr", "1a", 0, 0, 0], ["Pd", "1c", 0.5, 0.5, 0], ["Pd", "2e", 0, 0.5, 0.5], ["Pd", "2h", 0.5, 0.5, 0.2017], ["Pd", "2h", 0.5, 0.5, 0.4008], ["Pd", "4i", 0, 0.5, 0.1018], ["Pd", "4i", 0, 0.5, 0.3014], ["Cu", "2g", 0, 0, 0.2023], ["Cu", "2g", 0, 0, 0.4005]], "relaxed_in": "r²SCAN", "starting_structure": "a calculated one from the Alexandria database"}, "ground_state": {"method": "r²SCAN", "program": "our DFT code", "energy_above_hull_meV_per_atom": 4, "magnetic_order": "antiferromagnetic"}, "notes_on_the_results": {"notes": ["In 10²¹ V/m², Vzz comes out as +1.31 (asymmetry 0.00) at Cr. That isn't given as a value, since it changes much with the k-points.", "At Cu2, a coarser mesh of k-points changes the gradient by 43%.", "By Löwdin's projections, Cu1's d orbitals hold 9.78 electrons, and dxy + dx²−y² − (dxz + dyz)/2 − dz² is 0.00, with z along the axis of Vzz; Cu2's d orbitals hold 9.77 electrons, and dxy + dx²−y² − (dxz + dyz)/2 − dz² is 0.00, with z along the axis of Vzz. These counts move charge from anions to cations, so they compare only between sites with like neighbours, and to about 0.03 electron. A positive imbalance makes Vzz more positive, but uneven p orbitals, which aren't counted, often outweigh it.", "The gradient at Pd1, Pd2, Pd3, Pd4, Pd5 and Pd6 is what is left of large parts that cancel. In our repeats of gradients over 0.3 × 10²¹ V/m² that passed our other checks, our DFT code's and VASP's sizes differed by over a quarter at 3 of 36 sites of Pd and 12 of 55 of Pt.", "At Pd1, Pd2, Pd3, Pd4, Pd5 and Pd6, a coarser mesh of k-points may change the gradient by up to a quarter, or by 0.04 × 10²¹ V/m² where it is small."]}, "run_times": {"this_property": ["Our DFT code, r²SCAN single point with electric field gradients, 2 runs (40 atoms, spin-polarised): 1.7 min (128 k-points) and 2.2 min (200 k-points) on 16 vCPUs (Intel Xeon).", "Our DFT code, r²SCAN single point (40 atoms, 200 k-points, spin-polarised): 3.4 min on 16 vCPUs (Intel Xeon).", "Together these used 1.9 vCPU-hours."]}}